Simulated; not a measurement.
{"formula": "C26H32N2O8", "space_group": "P-1", "property": "electric field gradients and quadrupole couplings", "method": {"name": "r²SCAN+rVV10", "program": "dft", "known_error": "In our tests on 74 crystals, 83 quadrupole couplings of various elements lay typically 10% from the measured ones, and within 25% four times in five, though small ones can be far off."}, "notes": ["The gradients are for atoms at rest. Vzz is the tensor's principal value of largest size. A coupling is the size of eQVzz/h, for the isotope's tabulated quadrupole moment Q (Stone, IAEA, INDC(NDS)-0833, 2021). A site's number counts its element's sites in the structure's order.", "Our tests had no ²H, and no ¹⁴N in a molecule. Where water or a CH₃, NH₃ or NH₄ group turns, a measured coupling is an average, and can be far smaller.", "The remaining notes are on the crystal's structure and ground state.", "In a crystal of molecules, the gap in r²SCAN+rVV10 was typically 35 to 45% narrower than by G₀W₀ in our tests."], "caution": "Some of these results are doubtful; see the notes after them.", "structure": {"cell": {"a": 5.894, "b": 9.002, "c": 11.298, "alpha": 102.04, "beta": 97.31, "gamma": 98.38}, "sites": [["C", "2i", 0.0297, 0.2441, 0.4651], ["C", "2i", 0.0652, 0.888, 0.6494], ["C", "2i", 0.1039, 0.381, 0.9547], ["C", "2i", 0.107, 0.5985, 0.1063], ["C", "2i", 0.1168, 0.7895, 0.7479], ["C", "2i", 0.1955, 0.6879, 0.5406], ["C", "2i", 0.1995, 0.6496, 0.6689], ["C", "2i", 0.2195, 0.2508, 0.904], ["C", "2i", 0.227, 0.7081, 0.2227], ["C", "2i", 0.2887, 0.8779, 0.8587], ["C", "2i", 0.2952, 0.9504, 0.6169], ["C", "2i", 0.3737, 0.8313, 0.5535], ["C", "2i", 0.4201, 0.606, 0.7226], ["H", "2i", 0.0456, 0.2492, 0.2221], ["H", "2i", 0.0489, 0.0303, 0.3236], ["H", "2i", 0.065, 0.1983, 0.5466], ["H", "2i", 0.0648, 0.5489, 0.6615], ["H", "2i", 0.1078, 0.7281, 0.2886], ["H", "2i", 0.1038, 0.141, 0.8937], ["H", "2i", 0.182, 0.3218, 0.4545], ["H", "2i", 0.2086, 0.5892, 0.4692], ["H", "2i", 0.2596, 0.2583, 0.8133], ["H", "2i", 0.2925, 0.8207, 0.2056], ["H", "2i", 0.3216, 0.9682, 0.0298], ["H", "2i", 0.3705, 0.6632, 0.2651], ["H", "2i", 0.3802, 0.2517, 0.9638], ["H", "2i", 0.3891, 0.0672, 0.6511], ["H", "2i", 0.4376, 0.4462, 0.1297], ["H", "2i", 0.4574, 0.1673, 0.4742], ["O", "2i", 0.1997, 0.9013, 0.9609], ["O", "2i", 0.4159, 0.413, 0.3308], ["O", "2i", 0.4084, 0.5815, 0.8335], ["O", "2i", 0.4934, 0.9272, 0.8552], ["N", "2i", 0.2056, 0.4798, 0.0597]], "relaxed_in": "r²SCAN+rVV10", "starting_structure": "a measured one from the Crystallography Open Database"}, "values": {"sites": {"C1": {"Vzz_1e21_V_per_m2": -1.19, "asymmetry": 0.78}, "C2": {"Vzz_1e21_V_per_m2": 1.31, "asymmetry": 0.56}, "C3": {"Vzz_1e21_V_per_m2": 2.61, "asymmetry": 0.68}, "C4": {"Vzz_1e21_V_per_m2": 2.55, "asymmetry": 0.7}, "C5": {"Vzz_1e21_V_per_m2": -1.37, "asymmetry": 0.3}, "C6": {"Vzz_1e21_V_per_m2": -0.95, "asymmetry": 0.71}, "C7": {"Vzz_1e21_V_per_m2": 0.82, "asymmetry": 1.0}, "C8": {"Vzz_1e21_V_per_m2": 0.82, "asymmetry": 0.58}, "C9": {"Vzz_1e21_V_per_m2": 0.79, "asymmetry": 0.67}, "C10": {"Vzz_1e21_V_per_m2": 4.04, "asymmetry": 0.85}, "C11": {"Vzz_1e21_V_per_m2": 2.35, "asymmetry": 0.75}, "C12": {"Vzz_1e21_V_per_m2": 2.65, "asymmetry": 0.61}, "C13": {"Vzz_1e21_V_per_m2": 3.85, "asymmetry": 0.83}, "H1": {"Vzz_1e21_V_per_m2": 2.68, "asymmetry": 0.03, "isotope": "2H", "quadrupole_coupling_size_MHz": 0.185, "highest_NQR_line_MHz": 0.14}, "H2": {"Vzz_1e21_V_per_m2": 2.8, "asymmetry": 0.01, "isotope": "2H", "quadrupole_coupling_size_MHz": 0.194, "highest_NQR_line_MHz": 0.146}, "H3": {"Vzz_1e21_V_per_m2": 2.79, "asymmetry": 0.0, "isotope": "2H", "quadrupole_coupling_size_MHz": 0.193, "highest_NQR_line_MHz": 0.145}, "H4": {"Vzz_1e21_V_per_m2": 2.68, "asymmetry": 0.02, "isotope": "2H", "quadrupole_coupling_size_MHz": 0.185, "highest_NQR_line_MHz": 0.14}, "H5": {"Vzz_1e21_V_per_m2": 2.8, "asymmetry": 0.03, "isotope": "2H", "quadrupole_coupling_size_MHz": 0.194, "highest_NQR_line_MHz": 0.147}, "H6": {"Vzz_1e21_V_per_m2": 2.78, "asymmetry": 0.04, "isotope": "2H", "quadrupole_coupling_size_MHz": 0.192, "highest_NQR_line_MHz": 0.146}, "H7": {"Vzz_1e21_V_per_m2": 2.65, "asymmetry": 0.03, "isotope": "2H", "quadrupole_coupling_size_MHz": 0.183, "highest_NQR_line_MHz": 0.138}, "H8": {"Vzz_1e21_V_per_m2": 2.78, "asymmetry": 0.01, "isotope": "2H", "quadrupole_coupling_size_MHz": 0.192, "highest_NQR_line_MHz": 0.145}, "H9": {"Vzz_1e21_V_per_m2": 2.8, "asymmetry": 0.03, "isotope": "2H", "quadrupole_coupling_size_MHz": 0.194, "highest_NQR_line_MHz": 0.147}, "H10": {"Vzz_1e21_V_per_m2": 2.71, "asymmetry": 0.03, "isotope": "2H", "quadrupole_coupling_size_MHz": 0.187, "highest_NQR_line_MHz": 0.142}, "H11": {"Vzz_1e21_V_per_m2": 2.36, "asymmetry": 0.15, "isotope": "2H", "quadrupole_coupling_size_MHz": 0.163, "highest_NQR_line_MHz": 0.129}, "H12": {"Vzz_1e21_V_per_m2": 2.8, "asymmetry": 0.04, "isotope": "2H", "quadrupole_coupling_size_MHz": 0.194, "highest_NQR_line_MHz": 0.147}, "H13": {"Vzz_1e21_V_per_m2": 2.79, "asymmetry": 0.04, "isotope": "2H", "quadrupole_coupling_size_MHz": 0.192, "highest_NQR_line_MHz": 0.146}, "H14": {"Vzz_1e21_V_per_m2": 3.0, "asymmetry": 0.05, "isotope": "2H", "quadrupole_coupling_size_MHz": 0.207, "highest_NQR_line_MHz": 0.158}, "H15": {"Vzz_1e21_V_per_m2": 1.69, "asymmetry": 0.14, "isotope": "2H", "quadrupole_coupling_size_MHz": 0.117, "highest_NQR_line_MHz": 0.092}, "H16": {"Vzz_1e21_V_per_m2": 2.99, "asymmetry": 0.04, "isotope": "2H", "quadrupole_coupling_size_MHz": 0.207, "highest_NQR_line_MHz": 0.157}, "O1": {"Vzz_1e21_V_per_m2": 12.2, "asymmetry": 0.16, "isotope": "17O", "quadrupole_coupling_size_MHz": 7.57, "highest_NQR_line_MHz": 2.26}, "O2": {"Vzz_1e21_V_per_m2": -14.9, "asymmetry": 0.03, "isotope": "17O", "quadrupole_coupling_size_MHz": 9.23, "highest_NQR_line_MHz": 2.77}, "O3": {"Vzz_1e21_V_per_m2": 11.9, "asymmetry": 0.17, "isotope": "17O", "quadrupole_coupling_size_MHz": 7.39, "highest_NQR_line_MHz": 2.2}, "O4": {"Vzz_1e21_V_per_m2": -13.2, "asymmetry": 0.35, "isotope": "17O", "quadrupole_coupling_size_MHz": 8.16, "highest_NQR_line_MHz": 2.39}, "N": {"Vzz_1e21_V_per_m2": -8.28, "asymmetry": 0.3, "Vzz_axis": "at 60° to its shortest bond (to C)", "isotope": "14N", "quadrupole_coupling_size_MHz": 4.09, "highest_NQR_line_MHz": 3.37}}}, "ground_state": {"method": "r²SCAN+rVV10", "program": "dft", "energy_above_hull_meV_per_atom": 170, "magnetic_order": "none"}, "notes_on_the_results": {"notes": ["By Löwdin's projections, N's p orbital along the axis of Vzz holds 1.54 electrons, and the two across it 1.17 each on average. These counts move charge from anions to cations, so they compare only between sites with like neighbours, and to about 0.03 electron. In our tests such counts followed large changes of a gradient, but not always those of about 10%.", "Where the asymmetry is near 1, Vzz's sign and axis say little.", "The remaining notes are on the crystal's structure and ground state.", "Its volume ends 9% smaller than in the measured structure from which it began. The calculation leaves out thermal and zero-point expansion."]}, "run_times": {"this_property": ["r²SCAN+rVV10 single point with electric field gradients (68 atoms, 72 k-points): 28 s on 16 vCPUs (Intel Xeon).", "r²SCAN+rVV10 single point (68 atoms, 72 k-points): 37 s on 16 vCPUs (AMD EPYC).", "Together these used 17 vCPU-minutes."]}}